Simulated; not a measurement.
{"formula": "La3Sn2", "space_group": "P4/mbm", "property": "a calculation that gave no result", "of": {"calculation": "magnetocrystalline anisotropy", "settings": {"functional": "r2SCAN", "self-consistent": false}}, "method": {"name": "magnetocrystalline anisotropy, for the crystal as relaxed in r²SCAN", "program": "dft"}, "notes": ["The remaining notes are on the crystal's structure and ground state.", "r²SCAN can give a metal moments that are too large, or that the real one lacks, and can choose the wrong order."], "caution": "The crystal's structure or ground state is in some doubt; see the notes after the results.", "structure": {"cell": {"a": 8.524, "c": 4.644}, "sites": [["La", "2a", 0, 0, 0], ["La", "4h", 0.1717, 0.6717, 0.5], ["Sn", "4g", 0.3755, 0.8755, 0]], "relaxed_in": "r²SCAN", "starting_structure": "a calculated one from the Alexandria database"}, "ground_state": {"method": "r²SCAN", "program": "dft", "energy_above_hull_meV_per_atom": 42, "magnetic_order": "ferromagnetic"}, "notes_on_the_results": {"notes": ["The anisotropy is not settled, since the spins' response to spin–orbit coupling could not be solved.", "The remaining notes are on the crystal's structure and ground state.", "In its magnetic order, a distortion strains the crystal by up to 0.4% and shifts atoms by up to 0.03 Å, which is averaged out in the structure that is given."]}, "run_times": {"this_calculation": ["r²SCAN single point with force-theorem magnetic anisotropy, stopped by an error (10 atoms, 108 k-points, spin-polarised): 2.8 min on 16 vCPUs (AMD EPYC)."]}}